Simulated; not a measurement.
{"formula": "Rb2KAgF5", "space_group": "C2/m", "property": "refractive index and optical absorption", "method": {"name": "r²SCAN by independent particles, moved to HSE06's gap, without excitons, local fields, phonons or spin–orbit coupling", "program": "dft", "known_error": "We have no test on magnets, and in our tests on 54 other crystals with direct gaps over 1.2 eV, it missed the refractive index measured below the gap by 3% on average."}, "notes": ["The onsets share the error of HSE06's gap. We have no test on such magnets, and in our tests on 44 magnetic insulators of 3d metals HSE06 missed the measured gap by 0.7 eV on average.", "The remaining notes are on the crystal's structure and ground state.", "r²SCAN can choose the wrong magnetic order, or give one to a crystal that really has none."], "caution": "Some of these results are doubtful; see the notes after them.", "values": {"refractive_index_at_long_wavelengths": 1.83, "electronic_permittivity": 3.36, "refractive_index_at_589_nm": 2.28, "refractive_index_at_589_nm_by_polarisation": {"perpendicular to the bc plane": 1.53, "along b": 1.54, "along c": 3.3}, "birefringence_at_long_wavelengths": 0.85, "birefringence_at_589_nm": 1.773, "abbe_number": null, "onset_of_direct_absorption_at_1_per_μm_eV": 2.54, "onset_above_band_gap_eV": 0.59, "onset_of_direct_absorption_at_10_per_μm_eV": 2.56, "direct_absorption_at_589_nm_per_μm": 0.037, "efficiency_of_an_ideal_solar_cell_0.5_μm_thick_by_direct_absorption_percent": 10.0}, "structure": {"cell": {"a": 7.048, "b": 13.3, "c": 4.104, "beta": 115.29}, "sites": [["Rb", "4g", 0, 0.2854, 0], ["K", "2c", 0, 0, 0.5], ["Ag", "2d", 0, 0.5, 0.5], ["F", "2b", 0, 0.5, 0], ["F", "8j", 0.2496, 0.1234, 0.3255]], "relaxed_in": "r²SCAN", "starting_structure": "a calculated one from the Alexandria database"}, "ground_state": {"method": "r²SCAN", "program": "dft", "energy_above_hull_meV_per_atom": 67, "magnetic_order": "antiferromagnetic"}, "notes_on_the_results": {"notes": ["Every transition is moved up by 1.76 eV, which makes the least direct gap 1.96 eV, as in HSE06. That is also its band gap, to within 0.02 eV.", "The transition across r²SCAN's least direct gap is forbidden or nearly so: its Kane energy 2|p|²/m is under 0.01 eV. The first transition at that point whose mean Kane energy is 1 eV or more lies 0.65 eV higher.", "Direct absorption that is under 1 per μm, but can still matter in a thick piece, begins at the least direct gap of 1.96 eV.", "Some polarisation reaches 1 per μm at 2.53 eV, and at 3.63 eV all of them do, a spread of 1.10 eV. The first polarisation lies along c and the last perpendicular to the bc plane, 89° apart.", "Up to 9 eV, the mean ε₂, smoothed by 0.1 eV, has peaks of 13 at 2.7 eV and 1.3 at 5.0 eV.", "Light of 589 nm lies above the direct gap, so the index there is the real part of a complex one, which we haven't tested and which can change fast with the wavelength. The mean index rises by 2.4250 from 656 to 486 nm, for an Abbe number of 0.5, which doesn't count, since the crystal absorbs at or near those wavelengths.", "Sunlight (AM1.5G) offers 15.7 mA/cm² above the band gap of 1.95 eV, of which a film 500 nm thick on a mirror, with no reflection at its front, absorbs 6.7. With only the radiative loss of a perfect absorber with that gap, a film's efficiency would be 10.0%. That is as uncertain as the absorption near the edge.", "The shift exceeds the gap that it corrects, so the strength of the absorption near the edge is uncertain. Where that absorption is strong, the index is uncertain too, even at long wavelengths. In a magnet one shift for all transitions is crude, and those within an ion's own shell, which colour many such crystals, are missing.", "The remaining notes are on the crystal's structure and ground state.", "The crystal's relaxation began in space group Immm with 9 atoms in the primitive cell, and didn't keep that symmetry.", "Against the structure on which the magnetic orders were first compared, the lowest one's relaxation strains the crystal by up to 8.8% and shifts atoms by up to 0.31 Å.", "Without a U, the gap in r²SCAN of a compound with moments on an open d shell can be several times too narrow."]}, "run_times": {"this_property": ["HSE06 single point with band energies (18 atoms, 3×3×3 k-mesh, bands at 7 k-points, spin-polarised): 27 s on 16 vCPUs (AMD EPYC).", "r²SCAN single point with independent-particle optics (18 atoms, 120 k-points, 60-point k-mesh for the optics, 149 bands, k·p interpolation between the k-points, spin-polarised): 78 s on 16 vCPUs (Intel Xeon).", "r²SCAN single point with independent-particle optics (18 atoms, 120 k-points, 1 k-point for the optics, 22 empty bands, spin-polarised): 22 s on 16 vCPUs (AMD EPYC).", "Together these used 34 vCPU-minutes."]}}